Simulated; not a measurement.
{"formula": "NaMg2RuH7", "space_group": "P6_3/mmc", "property": "Mössbauer parameters", "of": {"nucleus": "99Ru"}, "method": {"name": "r²SCAN", "program": "dft", "known_error": "In our tests its isomer shifts missed 11 measured ones by 0.06 mm/s on average, of a range of 1.9."}, "notes": ["The parameters are for atoms at rest. Velocities are for the γ ray of 89.4 keV. The coupling is eQVzz, for the excited level's tabulated quadrupole moment Q of +231 mb (Stone, IAEA, INDC(NDS)-0833, 2021).", "The isomer shift is against Ru metal, from the density at the nucleus by a straight line that is fitted to the measured shifts of 11 sites. Four of those are complex ions, which we calculated in salts of our own choice. We haven't compared this nucleus's calculated couplings with measured ones.", "The remaining notes are on the crystal's structure and ground state.", "The gap in r²SCAN is typically 20 to 30% too narrow, by our tests."], "structure": {"cell": {"a": 4.643, "c": 11.606}, "sites": [["Na", "2b", 0, 0, 0.25], ["Mg", "4f", "1/3", "2/3", 0.0744], ["Ru", "2a", 0, 0, 0], ["H", "2c", "1/3", "2/3", 0.25], ["H", "12k", 0.1684, 0.3368, 0.5855]], "relaxed_in": "r²SCAN", "starting_structure": "a guess, made by putting other elements into another crystal's structure, and relaxing or resizing it with learned potentials"}, "values": {"sites": {"Ru": {"isomer_shift_mm_per_s": -0.12, "quadrupole_coupling_mm_per_s": 0.07, "Vzz_1e21_V_per_m2": 0.96, "asymmetry": 0, "Vzz_axis": "along c"}}}, "ground_state": {"method": "r²SCAN", "program": "dft", "energy_above_hull_meV_per_atom": 4, "magnetic_order": "none"}, "notes_on_the_results": {"notes": ["By Löwdin's projections, Ru's d orbitals hold 7.85 electrons, and dxy + dx²−y² − (dxz + dyz)/2 − dz² is +0.01, with z along the axis of Vzz. These counts move charge from anions to cations, so they compare only between sites with like neighbours, and to about 0.03 electron. A positive imbalance makes Vzz more positive, but uneven p orbitals, which aren't counted, often outweigh it."]}, "run_times": {"this_property": ["r²SCAN single point with electric field gradients (22 atoms, 256 k-points): 14 s on 4 vCPUs (Intel Xeon).", "r²SCAN single point (22 atoms, 256 k-points): 19 s on 4 vCPUs (Intel Xeon).", "Together these used 2.2 vCPU-minutes."]}}